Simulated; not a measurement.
{"formula": "Zr3Ir2Zn", "space_group": "P4/mmm", "property": "relaxed structure and formation energy", "method": {"name": "r²SCAN", "program": "dft", "known_error": "On alloys and other crystals with few anions or none in our tests, it missed measured formation enthalpies by 0.05 eV per atom and volumes by 1.5% on average. Its competing phases and elements may have used any of our builds. Put on one zero, their energies agreed within 0.13 meV per atom in nine of ten, but about one magnetic run in fifty ended in another state."}, "notes": ["A learned potential took the relaxation's first steps, and DFT finished it. No distortion of lower symmetry was looked for, except any that an order of spins or orbitals brings, so the crystal may be unstable against one.", "The values with spin–orbit coupling rest on a further run, with no atom moved. All the others leave it out.", "The hull is built from a list of measured and predicted phases of these elements, in the same method. Most of those were relaxed by a learned potential and then loosely by DFT, which in a few left the potential's cell as it was.", "In our tests the cohesive energies of 22 transition metals missed by 0.4 eV per atom on average, and a compound carries its elements' errors in proportion.", "The states at the Fermi level are averaged over about 0.1 eV.", "A label such as Zr1 counts that element's sites, in the structure's order.", "The formation energy is relative to ω-Zr (lower in r²SCAN than its usual form), fcc Ir and hcp Zn.", "Our list of phases has no other structure of this formula, so none was compared."], "values": {"formation_energy_eV_per_atom": -0.699, "energy_above_hull_meV_per_atom": 92, "cohesive_energy_eV_per_atom": 6.16, "band_gap_eV": 0.0, "states_at_fermi_level_per_eV_per_atom": 0.63, "unenhanced_sommerfeld_coefficient_mJ_per_K2_per_mol_of_atoms": 1.48, "density_g_per_cm3": 11.14, "volume_Å3_per_atom": 17.98, "magnetic_order": "none", "formation_energy_with_spin_orbit_eV_per_atom": -0.692, "band_gap_with_spin_orbit_eV": 0.0, "states_at_fermi_level_with_spin_orbit_per_eV_per_atom": 0.63, "dimensions_of_bonding": 3, "is_polar": false, "nearest_neighbours_Å": {"Zr–Ir": 2.84, "Zr–Zn": 2.89}, "neighbours": {"Zr1": "8 Ir at 2.86 Å and 6 Zr (2 at 3.10 and 4 at 3.38 Å)", "Zr2": "4 Ir at 2.84 Å, 4 Zn at 2.89 Å and 6 Zr (1 at 3.10, 1 at 3.25 and 4 at 3.38 Å)", "Ir": "8 Zr (4 at 2.84 and 4 at 2.86 Å), 1 Ir at 3.14 Å and 1 Zn at 3.16 Å", "Zn": "8 Zr at 2.89 Å and 2 Ir at 3.16 Å"}, "shortest_distances_of_other_pairs_Å": {"Zn–Zn": 3.38}, "lowest_mixture_of_other_formulas": [{"formula": "Zr5Ir3", "space_group": "P6_122", "share_of_atoms": 0.444, "formation_energy_eV_per_atom": -0.825, "structure_is_from": "the Materials Project"}, {"formula": "ZrIrZn", "space_group": "Cmcm", "share_of_atoms": 0.333, "formation_energy_eV_per_atom": -0.81, "structure_is_from": "Alexandria"}, {"formula": "Zr2IrZn", "space_group": "P2_1/m", "share_of_atoms": 0.222, "formation_energy_eV_per_atom": -0.693, "structure_is_from": "Alexandria"}], "energy_above_that_mixture_meV_per_atom": 92}, "structure": {"cell": {"a": 3.38, "c": 9.446}, "sites": [["Zr", "1a", 0, 0, 0], ["Zr", "2g", 0, 0, 0.3278], ["Ir", "2h", 0.5, 0.5, 0.166], ["Zn", "1d", 0.5, 0.5, 0.5]], "relaxed_in": "r²SCAN", "before_relaxation": {"source": "a calculated one from the Alexandria database", "space_group": "P4/mmm", "cell": {"a": 3.376, "c": 9.642}, "sites": [["Zr", "1a", 0, 0, 0], ["Zr", "2g", 0, 0, 0.3281], ["Ir", "2h", 0.5, 0.5, 0.1661], ["Zn", "1d", 0.5, 0.5, 0.5]]}}, "notes_on_the_results": {"notes": ["No lower state came from starting with parallel or opposed spins."]}, "run_times": {"relaxation_and_ground_state": ["The learned potential PET-MAD, first guess at the structure, which DFT may not use (6 atoms): 12 s on 4 vCPUs (AMD EPYC).", "r²SCAN single point, 11 runs: from 8 s (6 atoms, 288 k-points, light settings) to 34 s (12 atoms, 144 k-points, spin-polarised, light settings) on 4 vCPUs (Intel Xeon), summing to 3.7 min.", "r²SCAN relaxation (6 atoms, 384 k-points, 5 steps): 17 s on 4 vCPUs (Intel Xeon).", "r²SCAN relaxation (6 atoms, 864 k-points, 5 steps): 13 s on 16 vCPUs (Intel Xeon).", "r²SCAN single point with band energies (6 atoms, 384 k-points, bands at 205 k-points): 16 s on 4 vCPUs (Intel Xeon).", "r²SCAN single point with density of states (6 atoms, 243 k-points, 1,944-point k-mesh for the density of states): 13 s on 4 vCPUs (Intel Xeon).", "r²SCAN+SOC single point with density of states (6 atoms, 243 k-points, 1,944-point k-mesh for the density of states): 14 s on 16 vCPUs (Intel Xeon).", "Together these used 26 vCPU-minutes."]}}